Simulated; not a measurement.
{"series": "on hydroxylated anatase TiO₂(001), with 4.7 terminal OH per nm²: Ti(OMe)₄ monomer loses one OMe after another, the first as it arrives from the gas", "what_changes": "the number of ligands already lost", "about": "These values are gathered from the members' own records, and the series may have further members that aren't given here. A pair of members is compared in the methods that have both. The methods disagree on it if two put it in opposite orders, each by more than any stated margin, and it's otherwise too close to tell if one is within that margin. Signs are counted likewise. A percentage is null where the mean size is within the margin. Agreement between methods doesn't show that they're right.", "quantities": [{"quantity": "the barrier from the lowest earlier minimum on the surface to the saddle, in eV"}, {"quantity": "the largest rise on the whole way from the reactants to the products, any desorption included, in eV", "methods_and_checks": ["Plane-wave PAW DFT on slabs in the DFT code, with no zero-point terms. A learned potential proposed the structures, r²SCAN+rVV10 converged them, and any other method is a single point on those. This sort of step missed our check against measurements. Against 4 measured apparent activation energies, of silanes with silica's OH and of water with Al–CH₃, with zero-point terms added, r²SCAN+rVV10 was off by 0.27 eV on average (31% of their mean size), and too low in 2. On the same structures the error was 0.26 eV (30%) in HSE06-D3(BJ), 0.28 eV (33%) in rev-vdW-DF2, 0.48 eV (56%) in RPBE. Of 5 differences over 0.3 eV between those cases, r²SCAN+rVV10 had the right sign in 3, and was off by 0.45 eV (55%) on average. One reference was measured in supercritical CO₂, and one is our slope through two measured rates. No barrier of a metal precursor, or on a nitride, was checked. As a rough test of energies, one molecule's ligand exchanges in r²SCAN+rVV10 released this share of a whole cycle's measured heat, which includes the film's condensation: 72% for Al₂O₃. RPBE has no dispersion term, so can put a state that dispersion binds, as it does a large adsorbed molecule, far too high. The methods' agreement is therefore also counted without it."], "members": [{"member": "0", "note": "Its own record lists a doubt. DFT also found a path with no barrier, whose end or products lie higher.", "r²SCAN+rVV10": 1.21, "HSE06-D3(BJ)": 1.02, "rev-vdW-DF2": 0.88, "RPBE": 0.81, "ωB97M-V": 1.16}, {"member": "1", "note": "Its own record lists a doubt. Its step draws two distant sites together, and its energies may be far lower at a closer pair.", "r²SCAN+rVV10": 1.16, "HSE06-D3(BJ)": 1.23, "rev-vdW-DF2": 1.1, "RPBE": 1.0, "ωB97M-V": 1.14}], "agreement": {"margin": 0.03, "all methods but RPBE": {"on_each_member's_sign": {"agree": 2, "disagree": 0}, "on_each_pair's_order": {"agree": 0, "disagree": 1}}, "all methods": {"on_each_member's_sign": {"agree": 2, "disagree": 0}, "on_each_pair's_order": {"agree": 0, "disagree": 1}}, "HSE06-D3(BJ) against r²SCAN+rVV10": {"on_each_member's_sign": {"agree": 2, "disagree": 0}, "on_each_pair's_order": {"agree": 0, "disagree": 1}, "mean_difference": -0.06, "mean_absolute_difference_as_percent_of_the_mean_size": 11.0, "mean_absolute_difference_in_changes_between_members_as_percent_of_their_mean_size": 520.0}, "rev-vdW-DF2 against r²SCAN+rVV10": {"on_each_member's_sign": {"agree": 2, "disagree": 0}, "on_each_pair's_order": {"agree": 0, "disagree": 1}, "mean_difference": -0.195, "mean_absolute_difference_as_percent_of_the_mean_size": 16.5, "mean_absolute_difference_in_changes_between_members_as_percent_of_their_mean_size": 540.0}, "ωB97M-V against r²SCAN+rVV10": {"on_each_member's_sign": {"agree": 2, "disagree": 0}, "on_each_pair's_order": {"agree": 0, "disagree": 0, "too_close_to_tell": 1}, "mean_difference": -0.035, "mean_absolute_difference_as_percent_of_the_mean_size": 3.0, "mean_absolute_difference_in_changes_between_members_as_percent_of_their_mean_size": 60.0}, "RPBE against r²SCAN+rVV10": {"on_each_member's_sign": {"agree": 2, "disagree": 0}, "on_each_pair's_order": {"agree": 0, "disagree": 1}, "mean_difference": -0.28, "mean_absolute_difference_as_percent_of_the_mean_size": 23.6, "mean_absolute_difference_in_changes_between_members_as_percent_of_their_mean_size": 480.0}}}, {"quantity": "the reaction energy, in eV", "methods_and_checks": ["Plane-wave PAW DFT on slabs in the DFT code, with no zero-point terms. A learned potential proposed the structures, r²SCAN+rVV10 converged them, and any other method is a single point on those. This sort of step missed our check against measurements. Against 4 measured apparent activation energies, of silanes with silica's OH and of water with Al–CH₃, with zero-point terms added, r²SCAN+rVV10 was off by 0.27 eV on average (31% of their mean size), and too low in 2. On the same structures the error was 0.26 eV (30%) in HSE06-D3(BJ), 0.28 eV (33%) in rev-vdW-DF2, 0.48 eV (56%) in RPBE. Of 5 differences over 0.3 eV between those cases, r²SCAN+rVV10 had the right sign in 3, and was off by 0.45 eV (55%) on average. One reference was measured in supercritical CO₂, and one is our slope through two measured rates. No barrier of a metal precursor, or on a nitride, was checked. As a rough test of energies, one molecule's ligand exchanges in r²SCAN+rVV10 released this share of a whole cycle's measured heat, which includes the film's condensation: 72% for Al₂O₃. RPBE has no dispersion term, so can put a state that dispersion binds, as it does a large adsorbed molecule, far too high. The methods' agreement is therefore also counted without it."], "members": [{"member": "0", "note": "Its own record lists a doubt.", "r²SCAN+rVV10": -1.49, "HSE06-D3(BJ)": -1.47, "rev-vdW-DF2": -1.15, "RPBE": 0.17, "ωB97M-V": -1.48}, {"member": "1", "note": "Its own record lists a doubt. Its step draws two distant sites together, and its energies may be far lower at a closer pair.", "r²SCAN+rVV10": 0.93, "HSE06-D3(BJ)": 0.68, "rev-vdW-DF2": 0.69, "RPBE": -0.45, "ωB97M-V": 0.85}], "agreement": {"margin": 0.03, "all methods but RPBE": {"on_each_member's_sign": {"agree": 2, "disagree": 0}, "on_each_pair's_order": {"agree": 1, "disagree": 0}}, "all methods": {"on_each_member's_sign": {"agree": 0, "disagree": 2}, "on_each_pair's_order": {"agree": 0, "disagree": 1}}, "HSE06-D3(BJ) against r²SCAN+rVV10": {"on_each_member's_sign": {"agree": 2, "disagree": 0}, "on_each_pair's_order": {"agree": 1, "disagree": 0}, "mean_difference": -0.115, "mean_absolute_difference_as_percent_of_the_mean_size": 11.2, "mean_absolute_difference_in_changes_between_members_as_percent_of_their_mean_size": 11.2}, "rev-vdW-DF2 against r²SCAN+rVV10": {"on_each_member's_sign": {"agree": 2, "disagree": 0}, "on_each_pair's_order": {"agree": 1, "disagree": 0}, "mean_difference": 0.05, "mean_absolute_difference_as_percent_of_the_mean_size": 24.0, "mean_absolute_difference_in_changes_between_members_as_percent_of_their_mean_size": 24.0}, "ωB97M-V against r²SCAN+rVV10": {"on_each_member's_sign": {"agree": 2, "disagree": 0}, "on_each_pair's_order": {"agree": 1, "disagree": 0}, "mean_difference": -0.035, "mean_absolute_difference_as_percent_of_the_mean_size": 3.7, "mean_absolute_difference_in_changes_between_members_as_percent_of_their_mean_size": 3.7}, "RPBE against r²SCAN+rVV10": {"on_each_member's_sign": {"agree": 0, "disagree": 2}, "on_each_pair's_order": {"agree": 0, "disagree": 1}, "mean_difference": 0.14, "mean_absolute_difference_as_percent_of_the_mean_size": 125.6, "mean_absolute_difference_in_changes_between_members_as_percent_of_their_mean_size": 125.6}}}]}